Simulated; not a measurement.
{"formula": "Ba2BiSbO6", "space_group": "R-3", "property": "elastic stiffness", "method": {"name": "r²SCAN, from the stresses under small strains with the atoms relaxed, at 0 K", "program": "dft", "known_error": "In our tests of r²SCAN on semiconductors and insulators without moments, the bulk modulus was typically 6% from the measured one (167 crystals), and the shear modulus 4%, mostly too high (57)."}, "notes": ["The values leave out spin–orbit coupling.", "The remaining notes are on the crystal's structure and ground state.", "With spin–orbit coupling a gap in r²SCAN is usually too narrow, so it needn't be nearer the real one than the gap without."], "caution": "Some of these results are doubtful; see the notes after them.", "structure": {"cell": {"a": 6.08, "c": 14.73}, "sites": [["Ba", "6c", 0, 0, 0.251], ["Bi", "3a", 0, 0, 0], ["Sb", "3b", 0, 0, 0.5], ["O", "18f", 0.027, 0.4679, 0.2448]], "relaxed_in": "r²SCAN", "starting_structure": "a measured one from the Crystallography Open Database"}, "values": {"bulk_modulus_GPa": null, "shear_modulus_GPa": null, "young_modulus_GPa": null, "poisson_ratio": null, "elastically_stable": null, "elastic_constants_GPa": null, "density_g_per_cm3": 7.41}, "ground_state": {"method": "r²SCAN", "program": "dft", "energy_above_hull_meV_per_atom": 0, "magnetic_order": "none"}, "notes_on_the_results": {"notes": ["A strain of about 1% moves atoms by up to 0.21 Å, too far for the stresses to be taken as linear in it, so there are no reliable elastic constants. The crystal is very soft along that motion, or unstable. Atoms of the site O move furthest, one of them roughly along [111], under the strain ε₃ = +1%, ε₄ = +1.5% (x along a and y in the plane of a and b).", "A linear fit to the stresses all the same gives, in GPa, C₁₁ = 165, C₁₂ = 131, C₁₃ = 108, C₃₃ = 175, C₄₄ = 41.9, C₁₄ = 7.9, C₁₅ = 15.8 (atoms relaxed under strains of about 1%, x along a and y in the plane of a and b). Hill's mean of those gives a bulk modulus of 133 GPa and a shear modulus of 23.2 GPa. These numbers may be far off, and don't count as results.", "The remaining notes are on the crystal's structure and ground state.", "Without spin–orbit coupling, a wide gap in r²SCAN of an oxide of Bi is typically within about 10% of the measured edge of absorption."]}, "run_times": {"this_property": ["r²SCAN relaxation in a fixed cell for the elastic constants, 4 runs (10 atoms, 5×5×5 k-mesh): from 27 s (4 steps) to 90 s (6 steps) on 4 vCPUs, summing to 3.5 min."]}}